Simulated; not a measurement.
{"formula": "LaCo3", "space_group": "Pmmn", "property": "plasma frequency and Fermi velocity", "method": {"name": "r²SCAN", "program": "The DFT code and BoltzTraP2 26.3.1", "known_error": "In our tests on 28 metals, its plasma frequencies missed the measured ones by 13% in the median and were mostly too high, most of all in the magnets Fe and FeSn, at 1.7 and 2.6 times the measured."}, "notes": ["BoltzTraP2 interpolated the bands from 5940 irreducible k-points. The sums over the Fermi surface are at 300 K, without spin–orbit coupling. The plasma frequency is Drude's, unscreened. All electrons are taken to have one mean free path λ, which isn't calculated. Correlations that make electrons heavier are left out.", "These are the figures of the magnetic order that is given, and can change much with that order.", "The remaining notes are on the crystal's structure and ground state.", "r²SCAN puts the magnetic metals Cr, Fe and Co too low in energy beside many of their compounds, so one that has been made can seem unstable, most of all where that element is among its competing phases.", "r²SCAN can give a metal moments that are too large, or that the real one lacks, and can choose the wrong order."], "values": {"plasma_frequency_eV": 2.07, "rms_fermi_velocity_1e5_m_per_s": 2.34, "resistivity_times_mean_free_path_1e-16_ohm_m2": 31.4, "lowest_plasma_frequency_eV": 1.2, "highest_plasma_frequency_eV": 2.66, "resistivity_times_mean_free_path_along_best_axis_1e-16_ohm_m2": 23.4, "resistivity_times_mean_free_path_along_worst_axis_1e-16_ohm_m2": 63.6}, "structure": {"origin_choice": 2, "cell": {"a": 4.068, "b": 6.403, "c": 5.54}, "sites": [["La", "2a", 0.25, 0.25, 0.1202], ["Co", "2b", 0.25, 0.75, 0.3666], ["Co", "4e", 0.25, 0.0644, 0.5913]], "relaxed_in": "r²SCAN", "starting_structure": "a calculated one from the Alexandria database"}, "ground_state": {"method": "r²SCAN", "program": "dft", "energy_above_hull_meV_per_atom": 11, "magnetic_order": "antiferromagnetic"}, "notes_on_the_results": {"notes": ["The plasma frequency is 2.66 eV along a, 2.08 along b and 1.20 along c, with a root mean square of 2.07. On their own k-mesh, these sums have 0.54 states per eV and atom at the Fermi level.", "The resistivity times λ is 23.4 × 10⁻¹⁶ Ω m² along a, 26.9 along b and 63.6 along c, with a harmonic mean of 31.4.", "The remaining notes are on the crystal's structure and ground state.", "The crystal lies 11 meV per atom above another structure of this formula, one from Alexandria in space group R-3m."]}, "run_times": {"this_property": ["r²SCAN single point with band energies, 35 runs (16 atoms, 288 k-points, spin-polarised): from 38 s (bands at 54 k-points) to 2.1 min (bands at 320 k-points) on 16 vCPUs, summing to 38 min.", "BoltzTraP2, band interpolation and Boltzmann transport, 5 runs (16 atoms): from 4 s (16 bands, 54 irreducible k-points) to 26 s (18 bands, 2,210 irreducible k-points) on 4 vCPUs (AMD EPYC), summing to 51 s.", "BoltzTraP2, band interpolation and Boltzmann transport (16 atoms, 18 bands, 5,940 irreducible k-points): 2.5 min on 32 vCPUs (AMD EPYC).", "Together these used 12 vCPU-hours."]}}